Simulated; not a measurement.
{"formula": "BaTm2ZnO5", "space_group": "Pnma", "property": "the electronic and static permittivities, Born charges and optical vibrations at Γ", "method": {"name": "the dielectric response, starting from the crystal as relaxed in revPBE+D3", "program": "our DFT code", "run_in": "revPBE+D3", "as_run": ["Our DFT code calculated the response to a field and the vibrations at Γ by perturbation theory in revPBE+D3, for the relaxed crystal."], "by_quantity": ["birefringence: revPBE+D3, of the electrons alone, at long wavelengths; in size", "refractive index: revPBE+D3, of the electrons alone, at long wavelengths"], "in_general": "Perturbation theory gives the electronic permittivity and, except in most magnets, the Born charges. Where it can't take the ground state's functional, another stands in. Harmonic vibrations give the ions' part. Against measurements, r²SCAN's electronic permittivity was typically 5% off (HSE06's 2%), at worst 31% high or 66% low, and the top frequency 3%. Across 120 crystals, r²SCAN's static permittivity was typically 4% off below 20, and 21% above. Our DFT code gives the electrons' response and force constants. A repeat uses VASP. Our own scripts take slopes where runs give only forces or Berry phases, impose symmetry and sum rules, find the modes, and apply Gonze and Lee's formulas.", "caveats": ["Our PAW files hold the 4f electrons of Tm in the core, as those of a trivalent ion, so its 4f moments and levels are left out unless a method treats that shell by name."]}, "notes": ["Our DFT code calculated the response to a field and the vibrations at Γ by perturbation theory in revPBE+D3, for the relaxed crystal."], "structure": {"cell": {"a": 12.197, "b": 5.656, "c": 6.99}, "sites": [["Ba", "4c", 0.1006, 0.25, 0.0791], ["Tm", "4c", 0.2078, 0.25, 0.6213], ["Tm", "4c", 0.4257, 0.25, 0.9011], ["Zn", "4c", 0.3489, 0.25, 0.3083], ["O", "4c", 0.3994, 0.25, 0.5786], ["O", "8d", 0.0653, 0.4999, 0.664], ["O", "8d", 0.224, 0.501, 0.362]], "relaxed_in": "revPBE+D3", "starting_structure": "a measured one from the Crystallography Open Database"}, "values": {"electronic_permittivity": 4.48, "static_permittivity": 19.9, "refractive_index": 2.117, "birefringence": 0.022, "lowest_optical_vibration_at_Γ_in_cm⁻¹": 52, "highest_vibration_at_Γ_without_the_longitudinal_shift_in_cm⁻¹": 607, "highest_vibration_at_Γ_with_the_longitudinal_shift_in_cm⁻¹": 607}, "notes_on_the_results": {"notes": ["Electronic permittivity ε∞, with the ions held: 4.52 along a, 4.49 along b and 4.43 along c, with a mean of 4.48. Well below the gap and above the vibrations, the mean gives a refractive index of 2.117, and the birefringence is 0.022.", "Born charges in e, as means over directions, with their range over an element's sites: Ba +2.83, Tm +3.67 to +3.81, Zn +2.06, O −2.50 to −2.43.", "Static permittivity, with the ions free and the cell held: 18.7 along a, 21.6 along b and 19.3 along c, with a mean of 19.9. Of the 15.4 that the ions add to the mean, 2.03 comes from the vibration at 265 cm⁻¹ (kinetic energy 78% O and 13% Tm), 1.87 from that at 212 cm⁻¹ (85% O and 15% Zn) and 1.60 from that at 286 cm⁻¹ (78% O and 19% Zn). The lowest vibration that adds 0.1 or more is at 72 cm⁻¹ (67% Ba and 28% Tm), and adds 0.16. The polar vibrations' mean frequency, weighted by what each adds and taken over inverse squares, is 168 cm⁻¹.", "Optical vibrations at Γ, without the longitudinal shift, run from 52 to 607 cm⁻¹, and number 105. The lowest one's kinetic energy is 54% Tm, 20% Ba and 17% O, and the highest one's 99% O. With the field that a long polar wave brings, the polar vibrations reach 605 cm⁻¹ at most, so the highest frequency is still the 607 of one that isn't polar."]}, "run_times": {"this_calculation": ["Our DFT code, revPBE+D3 DFPT Γ-point phonons, permittivity and Born charges with their ground state (36 atoms, 24 k-points, 192-point k-mesh for the field's response in a reduced basis): 23 min on 16 vCPUs (Intel Xeon)."]}}